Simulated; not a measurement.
{"formula": "BaIn2O4", "space_group": "P2_1/c", "property": "point defect", "of": {"defect": "interstitial In"}, "method": {"name": "r²SCAN supercell at one k-point, searched from several starting structures in PBEsol, relaxed in VASP, given its energies by single points in our DFT code, corrected for its size, and set against HSE06's band edges, with VASP's changes of energy in a larger supercell of 224 atoms", "program": "VASP 6.6.1 for the supercells' structures, with our DFT code for their energies, our DFT code for the band edges and the permittivity, and pydefect 0.10.1 for the correction", "known_error": "This sort of defect wasn't checked systematically, but donors' levels deeper than 0.1 eV were 0.4 eV from measured ones on average, and anion vacancies' 0.6 eV; formation energies were 0.5 eV off for Schottky and Frenkel pairs, nearly all in halides, and a like calculation of neutral oxygen vacancies was 0.8 eV off; those tests had no larger supercell. All those tests but the oxygen vacancies' had VASP's energies for the supercells, and not our DFT code's. The cells weren't relaxed again in our DFT code, which would usually change the energies only slightly."}, "notes": ["Charges from +3 to +1 were calculated, in a supercell of 112 atoms whose images lie 11.7 Å apart. There, at one mean-value k-point, away from Γ, VASP relaxed 65 defect structures with PBEsol, and then, with r²SCAN, the best at each charge that the defect held. A relaxation stops, often at its first step in the second functional, once it is predicted to gain under 4 meV more in the first or 8 meV in the second, and that gain is counted. One that runs out of steps may have up to 50 meV left. The size correction (after Kumagai and Oba) uses a static permittivity of 16 to 33 by axis.", "Only its likeliest places were calculated, so a lower one may have been missed. Only the nearest neighbours are listed, so longer bonds may be left out. HSE06 often makes so wide a gap too narrow, by a few tenths of an eV or, in the widest, by over 2 eV, so levels may lie further from one edge or both than is given, and one just inside the true gap may be missed. The edges' error also passes into the formation energies of charged states, and of those with a shallow or localised carrier.", "The remaining notes are on the crystal's structure and ground state.", "The gap of an oxide of Zn, Cd, In or tetravalent Sn in r²SCAN is often half the real one."], "caution": "Some of these results are doubtful; see the notes after them.", "values": {"host_band_gap_eV": 2.71, "stable_charges": [3, 1], "further_charges_may_be_stable": true, "transition_levels": [{"charges": "+3/+1", "above_valence_band_eV": 2.05, "below_conduction_band_eV": 0.65}], "formation_energy_with_fermi_level_at_valence_band_top_eV": {"+3": -3.67, "+1": 0.44}, "formation_energy_with_fermi_level_in_mid_gap_eV": 0.4, "growth_for_these_energies": {"favours_the_defect": "most", "chemical_potentials_from_elements_at_0_K_eV": {"In": -0.03}, "in_equilibrium_with": ["solid In₂O₃ from the Materials Project", "solid InO from Alexandria"]}, "opposite_growth": {"chemical_potentials_from_elements_at_0_K_eV": {"In": -2.98}, "in_equilibrium_with": ["O₂ gas at 1000 K and 1 bar", "solid In₂O₃ from the Materials Project"], "adds_to_formation_energy_eV": 2.95}}, "structure": {"cell": {"a": 10.424, "b": 5.847, "c": 14.478, "beta": 110.06}, "sites": [["Ba", "4e", 0.0799, 0.2438, 0.4384], ["Ba", "4e", 0.2461, 0.7436, 0.3092], ["In", "4e", 0.0821, 0.2433, 0.1864], ["In", "4e", 0.2729, 0.7496, 0.5701], ["In", "4e", 0.3784, 0.2457, 0.6929], ["In", "4e", 0.4445, 0.2462, 0.4462], ["O", "4e", 0.0089, 0.0175, 0.2677], ["O", "4e", 0.0914, 0.6948, 0.4463], ["O", "4e", 0.1881, 0.0419, 0.6149], ["O", "4e", 0.2155, 0.5069, 0.6543], ["O", "4e", 0.2833, 0.2025, 0.8168], ["O", "4e", 0.367, 0.5755, 0.9803], ["O", "4e", 0.419, 0.0523, 0.065], ["O", "4e", 0.4614, 0.5958, 0.1917]], "relaxed_in": "r²SCAN", "starting_structure": "a calculated one from the Materials Project"}, "ground_state": {"method": "r²SCAN", "program": "our DFT code", "energy_above_hull_meV_per_atom": 20, "magnetic_order": "none"}, "notes_on_the_results": {"notes": ["Aligned by the mean electrostatic potential, HSE06's valence-band top lies 0.72 eV below r²SCAN's, and its conduction-band bottom 0.16 eV above r²SCAN's, whose gap is 1.83 eV with the supercell's settings. Unless it is said below, a deep level stays put while those edges move, so its depth changes by that edge's shift.", "The formation energies and levels are from single points in our DFT code with r²SCAN, at the same k-point, on the structures that VASP relaxed: the perfect cell's and the defect's at charges of +3, +2 and +1, and also as the trapped electron distorts it. The elements' energies are our DFT code's too, as the chemical potentials are. The structures, the spins, the orbitals that decide which states count, the band masses, the changes in the larger supercell and the relaxation that follows a capture are VASP's. So are r²SCAN's own gap and band edges above.", "With r²SCAN, VASP also relaxed the states that are stable or nearly so in a larger supercell, of 224 atoms whose images lie 14.7 Å apart, and corrected them likewise. That changed their energies by +0.27 eV at +3, −0.06 eV at +2 and −0.09 eV at +1. The results include those changes, while the structures, the relaxation that follows a capture and the energy of any state that wasn't run there are the first cell's. Counting from the valence-band top, the first cell alone gave (+3/+1) at 2.24 eV; (+1/0) shallow, under 0.01 eV from the conduction-band bottom by a hydrogen-like model. Not all of that is settled. A still larger cell might move (+3/+1) and the formation energy by up to as much again, either way.", "Not every state passed its checks in the larger supercell: at a charge of +2, a carrier that was held in the first cell didn't stay localised there (in the form with the electron trapped). So that cell gives no settled energy at a charge of +2. Any figure for a trapped electron that failed has the first cell's binding, and is only rough.", "The structure changes from the first supercell to the larger, by about 0.3 Å at a charge of +2. So the energy at such a charge is that of the new form, while any structure that is described for it is the first cell's, which a larger crystal may not have.", "At so high a charge as +3, a cell of twice the volume isn't known to be more accurate than the first, so what rests on its change there is less sure.", "The level (+3/+1) takes more than one electron at once, but the energy at a charge of +2 isn't settled, so a negative U isn't shown.", "At a charge of +3, it has 5 O at 2.05 to 2.27 Å, and one Ba atom has moved 1.6 Å away from it. At a charge of +1, it has 3 O at 2.07 to 2.21 Å, and one O atom has moved 1.3 Å away from it.", "From its element at 0 K, whatever else that would form, it costs 0.03 eV less.", "The following capture's numbers are only for information, and aren't settled, since the energy of one of its two charges isn't. At a charge of +2 the defect can capture a hole from the valence-band top, which frees 2.49 eV. Its luminescence isn't settled, since no structure was found in which the atoms are at rest and the carrier is still tightly trapped in the same way. This capture is at the level (+3/+2), 2.49 eV above the valence-band top and 0.22 eV below the conduction-band bottom. That isn't among the levels above, since the state at a charge of +2 seems to miss being stable by 0.43 eV (which isn't settled) where it comes nearest. In that state the electron traps itself. 21% of its orbital is on one In, with 12% on one Ba and 6% on one O nearby. The In's 5 bonds to O, of 2.05 to 2.27 Å, lengthen by between 0.02 and 0.15 Å. The In moves 0.19 Å relative to those neighbours.", "No run was made at a negative charge, since the search stops where PBEsol shows no level of the defect's own for more electrons, so such a state isn't ruled out.", "No charge more negative than +1 was calculated. The defect may rearrange again to take more carriers, so which of those are stable isn't known.", "These numbers aren't settled, and are only for information. With the Fermi level at the valence-band top, the formation energy came out at −1.18 eV at a charge of +2 and 3.14 eV at 0. A localised carrier's energy is from an orbital of the distorted cell without it, and moves with its band edge from r²SCAN to HSE06. Counted from the valence-band top, the runs put the level (+1/0) at 2.70 eV.", "O₂ is taken as no richer than at 1000 K and 1 bar, and all else is at 0 K. With the Fermi level less than 1.22 eV above the valence-band top its energy is below zero, so it would form until it had pushed the Fermi level back.", "The remaining notes are on the crystal's structure and ground state.", "The crystal lies 20 meV per atom above another structure of this formula, one from OQMD in space group P2_1/m."]}, "run_times": {"this_property": ["Our DFT code, r²SCAN single point (56 atoms, 12 k-points): 59 s on 4 vCPUs (Intel Xeon Platinum 8124M).", "Our DFT code, HSE06 single point with band energies (56 atoms, 12 k-points, bands at 7 k-points): 13 min on 32 vCPUs (Intel Xeon).", "Our DFT code, r²SCAN single point with band energies (56 atoms, 30 k-points, bands at 4 k-points): 38 s on 4 vCPUs (Intel Xeon 6975P-C).", "Our DFT code, r²SCAN DFPT Γ-point phonons, permittivity and Born charges with their ground state (56 atoms, 18 k-points, further k-points of its own for the field's response): 10 min on 16 vCPUs (AMD EPYC).", "pydefect, finite-size charge corrections, 76 runs: 2 to 9 s each on 4 vCPUs, summing to 3.0 min.", "Our DFT code, r²SCAN single point, 5 runs (1 k-point): from 1.7 min (113 atoms, charged cell) to 4.5 min (113 atoms, spin-polarised, charged cell) on 4 vCPUs (Intel Xeon), summing to 13 min.", "Our DFT code, r²SCAN single point with band energies (56 atoms, 30 k-points, bands at 12 k-points): 2.3 min on 4 vCPUs (Intel Xeon).", "Its runs, timed or not, include those on the perfect crystal, and any on an element, but not those behind its hull of competing phases."]}}